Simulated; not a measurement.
{"formula": "Cs2LiAsBr6", "space_group": "Fm-3m", "property": "orbital make-up of the electronic states", "method": {"name": "r²SCAN+rVV10, with Löwdin's projections of the states", "program": "our DFT code", "known_error": "In our tests on 61 crystals, our DFT code and VASP agreed within 0.05 eV on a centre and 1 point on a share nine times in ten, but another choice of orbitals often changes a share by 10 to 60% of itself, and typically moves a centre by 0.1 eV, or by 0.3 for an early metal's d and 0.7 for a metal's p."}, "notes": ["Our DFT code projects the states on free atoms' orbitals, made orthogonal by Löwdin's method, and our own script averages over energy, so counts and shares are approximate.", "A shell's centre is the mean energy of the middle 80% of its filled states, over all its element's atoms, and its marks are the means around their 10% and 90% points. Its count includes its share of the bonds, so a formally empty shell has one too.", "Energies are from the valence-band top, and states are counted down to −17 eV. A shell may have gaps between its marks, so its centre is a mean and needn't be a level. Weight in a distant band can pull a mark far out, and the centre too.", "The shares of the highest filled and the lowest empty state are means over any states that are degenerate with them. Those within 0.3 eV can differ, since a flatter band nearby can outweigh that state.", "The rest of the states lies in shells that aren't named, such as most elements' outer s, or in no orbital, as between the atoms. Most metals' empty p shells aren't projected on, so their neighbours' counts and shares take in part of that weight.", "The empty d shell of Cs isn't projected on, so the other atoms' shares take in part of that weight.", "These states are calculated without spin–orbit coupling, which would split Br 4p and Cs 5p.", "The remaining notes are on the crystal's structure and ground state.", "The gap of a halide in r²SCAN+rVV10 is typically 25 to 35% too narrow, by our tests."], "structure": {"cell": {"a": 10.753}, "sites": [["Cs", "8c", 0.25, 0.25, 0.25], ["Li", "4a", 0, 0, 0], ["As", "4b", 0.5, 0.5, 0.5], ["Br", "24e", 0.2537, 0, 0]], "relaxed_in": "r²SCAN+rVV10", "starting_structure": "a calculated one from the Open Quantum Materials Database"}, "values": {"filled_shells": {"Cs 5p": {"electrons_per_atom": 6.0, "centre_eV": -6.66, "lower_mark_eV": -6.7, "upper_mark_eV": -6.5}, "As 4s": {"electrons_per_atom": 2.0, "centre_eV": -9.41, "lower_mark_eV": -14.4, "upper_mark_eV": -0.5}, "As 4p": {"electrons_per_atom": 2.4, "centre_eV": null, "lower_mark_eV": null, "upper_mark_eV": -3.3}, "Br 4p": {"electrons_per_atom": 5.5, "centre_eV": -1.48, "lower_mark_eV": -3.5, "upper_mark_eV": -0.5}}, "shares_within_0.3_eV_of_the_valence_band_top_percent": {"Br 4p": 85, "As 4s": 13, "the rest": 2}, "shares_within_0.3_eV_of_the_conduction_band_bottom_percent": {"As 4p": 56, "Br 4p": 22, "the rest": 22}, "shares_of_the_highest_filled_state_percent": {"Br 4p": 82, "As 4s": 17, "the rest": 1}, "shares_of_the_lowest_empty_state_percent": {"As 4p": 57, "Br 4p": 17, "the rest": 26}}, "ground_state": {"method": "r²SCAN+rVV10", "program": "our DFT code", "energy_above_hull_meV_per_atom": 24, "magnetic_order": "none"}, "notes_on_the_results": {"notes": ["Part of As 4p lies far down, among the s bands, which pull its lower mark down to −12.2 eV, and can pull its centre too, which comes out at −4.52 eV, so neither is given as a value.", "The highest energy at which Cs 5p holds most of the states is −6.55 eV, and the next band begins 2.15 eV above that."]}, "run_times": {"this_property": ["Our DFT code, r²SCAN+rVV10 single point with density of states (10 atoms, 4×4×4 k-mesh, 9×9×9 k-mesh for the density of states): 10 s on 16 vCPUs (Intel Xeon)."]}}